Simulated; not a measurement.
{"formula": "La6Au2S", "space_group": "P2_1/c", "property": "Bader charges", "method": {"name": "r²SCAN, with Bader's analysis of the density", "program": "our DFT code", "known_error": "In our tests on over 100 crystals, our DFT code's and VASP's mean charges of an element differed by 0.01 e in the median, and by about 0.3 e at most, in perchlorates, where our DFT code's match a calculation with all the electrons."}, "notes": ["Sites are numbered by element in the order of the structure's list, and are given only where an element's atoms differ by 0.05 e or more.", "A Bader charge is not an oxidation state: in a salt it's usually smaller, and in an alloy it also counts how the atoms share the space.", "Our own script averages the atoms' charges, and gives any maximum of the density on a bond between two like atoms of a non-metal or metalloid to those atoms.", "Electrons between the atoms, as in an electride, count as an atom's unless the density has a maximum there.", "The values leave out spin–orbit coupling."], "caution": "The crystal's structure or ground state is in some doubt; see the notes after the results.", "structure": {"cell": {"a": 7.034, "b": 7.675, "c": 12.666, "beta": 121.26}, "sites": [["La", "4e", 0.0987, 0.0347, 0.2519], ["La", "4e", 0.2385, 0.6709, 0.0661], ["La", "4e", 0.404, 0.1908, 0.0707], ["Au", "4e", 0.3284, 0.1147, 0.7636], ["S", "2a", 0, 0, 0]], "relaxed_in": "r²SCAN", "starting_structure": "a calculated one from the Alexandria database"}, "values": {"mean_charges_e": {"La": 0.95, "Au": -2.09, "S": -1.53}, "charges_of_unlike_sites_e": {"La1": 1.04, "La2": 0.77, "La3": 1.04}, "mean_basin_volumes_Å3": {"La": 31.4, "Au": 38.7, "S": 26.4}}, "ground_state": {"method": "r²SCAN", "program": "our DFT code", "energy_above_hull_meV_per_atom": 55, "magnetic_order": "ferromagnetic", "kind_of_order_is_decided_in_this_method": false}, "notes_on_the_results": {"notes": ["The remaining notes are on the crystal's structure and ground state.", "The magnetic order is undecided, since a rougher run with opposed spins, which are slight within the atomic spheres, ended near or below parallel spins and wasn't followed up. DFT often gives a metal weak moments that the real one lacks, so this one's may not be real."]}, "run_times": {"this_property": ["Our DFT code, r²SCAN single point with Bader charges (18 atoms, 168 k-points, spin-polarised): 5.7 min on 16 vCPUs (Intel Xeon)."]}}